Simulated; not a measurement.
{"formula": "RbPbBiBr6", "space_group": "P-31c", "property": "band gap", "method": {"name": "HSE06, without phonons or spin–orbit coupling, but for the values that name the coupling", "program": "dft", "known_error": "In our tests on ten halides of Tl or Pb, HSE06 without spin–orbit coupling missed the measured gap by 0.3 eV on average, either way."}, "notes": ["HSE06's band edges were sought on its k-mesh, at points where the ground state's bands lie at or near their edges, and where its own levels pointed to a narrower gap. So a place that symmetry doesn't fix is usually taken from those bands, and is only rough.", "The change that spin–orbit coupling makes to the gap is from HSE06 made self-consistent with it.", "In our tests on five halides of Tl or Pb, HSE06's gap with the coupling was 0.4 to 1.0 eV narrower than the measured one.", "Coordinates of k are in the reciprocal axes of the conventional cell."], "structure": {"cell": {"a": 7.629, "c": 14.049}, "sites": [["Rb", "2b", 0, 0, 0], ["Pb", "2c", "1/3", "2/3", 0.25], ["Bi", "2d", "2/3", "1/3", 0.25], ["Br", "12i", 0.0155, 0.3816, 0.6285]], "relaxed_in": "r²SCAN+rVV10", "starting_structure": "a calculated one from the Alexandria database"}, "values": {"band_gap_eV": 3.85, "gap_type": "indirect, but nearly direct", "valence_top_at": "near k = (0.22, 0.16, 0.11)", "conduction_bottom_at": "Γ", "least_direct_gap_eV": 3.87, "least_direct_gap_at": "Γ", "band_gap_with_spin_orbit_eV": 2.96, "least_direct_gap_with_spin_orbit_eV": 2.98}, "ground_state": {"method": "r²SCAN+rVV10", "program": "dft", "energy_above_hull_meV_per_atom": 37, "band_gap_eV": 3.39, "band_gap_with_spin_orbit_eV": 2.51, "magnetic_order": "none"}, "run_times": {"this_property": ["HSE06 single point with band energies, 2 runs (18 atoms, 12 k-points): 14 s (bands at 1 k-point) and 40 s (bands at 3 k-points) on 16 vCPUs.", "HSE06+SOC single point with band energies (18 atoms, 12 k-points, bands at 1 k-point): 1.7 min on 32 vCPUs (Intel Xeon).", "Together these used 69 vCPU-minutes."]}}